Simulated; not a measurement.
{"property": "capture of carriers at a defect's level", "host": "4H-SiC", "formula": "SiC", "space_group": "P6_3mc", "defect": "P on a site of Si next to an interstitial H", "symbol": "P_Si–H_i", "level": "(+2/+1)", "lies_on": "the quasi-cubic site of Si", "method": "Every value is calculated by DFT, and not measured, in our plane-wave PAW DFT code. Each is under its method's name: the screened hybrid HSE06; DD-r²SCAN, which is r²SCAN with a share of 1/ε∞ = 0.151 of unscreened exact exchange; the middle-range hybrid HISS; or plain r²SCAN, whose gap is too narrow. The cell has 160 sites, on r²SCAN's lattice, with a shifted 2×2×2 k-mesh and smooth cutoffs centred on 480 eV (HSE06 and HISS) and 510 eV (DD-r²SCAN and r²SCAN). Each charge's start came from a search of many sites, shapes and spins in r²SCAN and HSE06, on an earlier build. HSE06 relaxed those starts. To find two states that a downhill path joins, one charge's structure is then given the other charge and relaxed. Each method relaxed both states at those spins, and followed each along the line through the minima, with closed shells kept unpolarised. Lower electronic states were searched for at both minima's structures, and not at the other points. The points take a looser SCF tolerance than the default, which moved a test's energy by under 0.2 meV. Where the carrier leaves its orbital on the defect, the difference of the two curves is extended as a straight line. Levels have Kumagai and Oba's correction (Phys. Rev. B 89, 195205), and count from that method's own band edges. The ions beyond the cell are added, as a second vibration that a point charge displaces, to the relaxation energies, Huang–Rhys factors, light, barriers and cross-sections. Cross-sections follow Alkauskas, Yan and Van de Walle (Phys. Rev. B 90, 075202), on each method's anharmonic curves. All take HSE06's electron–phonon coupling with the bands within 26 meV of the edge, uncorrected for the cell's charge, and a point charge's Sommerfeld factor at HSE06's harmonic mean mass. That analysis is by our own code. There is no spin–orbit coupling, dispersion term, vibrational entropy or narrowing of the gap by vibrations.", "lab_check": {"result": "This kind missed most of the marks that were set before it was compared with measurements. Only its levels passed. The figures are HSE06's, mostly for Si, Ge and GaN, and no gate oxide or silicon nitride was checked.", "levels": "Passed in HSE06 and DD-r²SCAN, and missed in the other two. 55 of 57 were found, and missed by 0.13 eV on average (10% of the gap), and by up to 0.67. DD-r²SCAN's missed by 0.13, HISS's by 0.18 and r²SCAN's by 0.28. Differences within a host missed by 0.14 eV, which is 90% of their mean size, though those over 0.2 eV had the right sign in 93% of pairs. The only three in oxides (Ga₂O₃ and ZnO) were all about 0.4 eV too shallow (34 to 71% of their depth). HSE06's gaps of GaN and AlN are 8% too narrow, and the other hybrids' 5 to 16% too wide. Oxides' gaps may be further off.", "relaxation_energies": "Missed. 20 were too large by 0.17 eV on average (53% of the measured mean), as an offset and not a factor, and the other hybrids' were larger still. In GaN about 0.07 eV of that comes from how the measured ones are defined. Changes within a host were good to 28%, and those over 0.1 eV had the right sign in 96% of pairs. Ten phonon energies were 37% too low, largely as they leave out the ions beyond the cell.", "light": "Missed. All 16 energies were too low, by 0.45 eV on average (17%; DD-r²SCAN's missed by 12% and HISS's by 11%) and by up to 1.3 in ZnO, though changes over 0.2 eV within a host all had the right sign. Ten widths in GaN were within 11% on average, but their order was unreliable.", "cross_sections": "Missed badly. 30 of 44 got a value. The 16 that release under three times their relaxation energy were off by a median factor of 10, and by up to 10⁵. The other 14 were off by a median factor of about 6,000, and by up to 10¹⁰ or more, nearly all too low, as were all 7 at attractive centres.", "barriers": "Missed. The cross-sections' own had a value for only 11, which missed by 0.02 eV on average, or as much as their size. Of the 16 classical barriers on the curves, 8 were under 0.1 eV, and the rest were 0.12 to 2.3 eV. So a high barrier or a small cross-section here doesn't show that the real capture is slow."}, "known_error": "A random sample, of 69 levels of 25 defects, was repeated in HSE06 in a cell about twice as large, at one k-point. In gaps over 2 eV the levels moved by 0.3% of the gap on average, the relaxation energies by 1.5% of their mean and the barriers by 5% of theirs. In narrower gaps those were 1.3%, 7% and 27%, the last mostly in a few cases. Cross-sections typically moved under twofold, but at worst by over 10⁵ (in Ge). By the later, fuller set of those repeats, about one in nine distances between the minima, and one in seven Huang–Rhys factors, moved by 10% or more. Searching 26 crossings in all coordinates changed their barriers by about 20% of their mean, and lowered 5 by over 0.1 eV. In a small cell, VASP's HSE06 repeated 172 sums of the two relaxation energies to 0.3% of their mean in the wider gaps, and to 0.5% in the narrower. In one more it ended in another electronic state, and was 55% higher. A barrier that rests on an extended curve is rough. Searching 61 defects again, with three times the random moves, found a lower state at 7 of their 183 stable charges (4%).", "definitions": "Q is the mass-weighted distance along the straight line from the higher charge's minimum (x = 0) to the lower's (x = 1). A charge's relaxation energy is its energy at the other's structure above its own minimum. Its phonon energy is from the cell's curvature along Q about that minimum, and its Huang–Rhys factor counts the phonons in its relaxation. A barrier on the curves is the least classical energy at which the two states meet, with the carrier at its band's edge. Tunnelling or a crossing off the line can make a real activation energy far lower, and a repulsive centre's field adds to it. Marcus's is (released − λ)²/4λ, for the mean relaxation energy λ, where the two are within twofold. A capture is inverted if it releases more than the final charge's relaxation energy. Light's energies are vertical ones, between the level and that band's edge. They're given where they lie in the gap and both charges keep the carrier on the defect, and don't show that it glows. A width is at half height, for a Gaussian. It takes one vibration along the line for all those in the cell, and so is narrower than they would give wherever soft and stiff ones both take part. A cross-section is for direct capture by many phonons alone, into one final structure, and is the coefficient over √(3kT/m), with the density-of-states mass. It leaves out capture through excited or hydrogen-like states, other vibrations, Auger capture and light, so a real one can be far larger. The carrier is taken to be in its band, though many oxides trap holes by themselves. A host's atom between the sites, with an empty site beside it, has sometimes just swung aside by about 1 Å, with its bonds whole. A small v is a vacancy.", "notes_with_values_in_HSE06_unless_they_name_another_method": ["Some of these results are doubtful; see the notes after them."], "band_gap_eV": {"HSE06": 3.14, "DD-r²SCAN": 3.5, "HISS": 3.68, "r²SCAN": 2.61}, "level_above_valence_band_eV": {"HSE06": 2.25, "DD-r²SCAN": 2.3, "HISS": 2.54, "r²SCAN": 1.74}, "distance_between_the_minima_u½Å": {"HSE06": 3.19, "DD-r²SCAN": 3.06, "HISS": 3.0, "r²SCAN": 3.06}, "longest_move_of_an_atom_Å": {"HSE06": 0.92, "DD-r²SCAN": 0.89, "HISS": 0.85, "r²SCAN": 0.91}, "part_of_each_relaxation_energy_from_ions_beyond_the_cell_eV": 0.09, "states": [{"charge": 2, "net_spin_μB": 0, "structure_in_HSE06": "One P lies on a 4-fold site of Si, with 4 C at 1.81 to 1.83 Å. One H lies between the sites, with 1 C at 1.11 Å. Those two atoms are 2.89 Å apart.", "relaxation_energy_eV": {"HSE06": 0.81, "DD-r²SCAN": 0.83, "HISS": 0.85, "r²SCAN": 0.75}, "phonon_energy_meV": {"HSE06": 55, "DD-r²SCAN": 53, "HISS": 50, "r²SCAN": 54}, "Huang_Rhys_factor": {"HSE06": 14.0, "DD-r²SCAN": 15.0, "HISS": 16.0, "r²SCAN": 13.0}}, {"charge": 1, "net_spin_μB": 1, "structure_in_HSE06": "One P lies on a 4-fold site of Si, with 4 C at 1.82 Å. One H lies between the sites, with 1 C at 1.08 Å. Those two atoms are 3.78 Å apart. Of the host's other atoms, these have drawn together: Si–Si from 3.08 to 2.58 Å and Si–Si from 3.08 to 2.58 Å. Of the host's other atoms, these have drawn apart: Si–C from 1.89 to 2.85 Å.", "relaxation_is_a_rough_one_from_an_extended_curve_in": "HSE06, DD-r²SCAN, HISS and r²SCAN", "relaxation_energy_eV": {"HSE06": 0.86, "DD-r²SCAN": 1.06, "HISS": 1.08, "r²SCAN": 0.98}, "phonon_energy_meV": {"HSE06": 60, "DD-r²SCAN": 60, "HISS": 59, "r²SCAN": 60}, "Huang_Rhys_factor": {"HSE06": 14.0, "DD-r²SCAN": 17.0, "HISS": 18.0, "r²SCAN": 16.0}}], "electron_capture": {"reaction": "P_Si–H_i(+2) + e⁻ → P_Si–H_i(+1)", "centre": "attractive", "energy_released_eV": {"HSE06": 0.89, "DD-r²SCAN": 1.21, "HISS": 1.14, "r²SCAN": 0.87}, "barrier_rests_on_an_extended_curve_in": "HSE06, DD-r²SCAN, HISS and r²SCAN", "barrier_on_the_curves_eV": {"HSE06": 0.0, "DD-r²SCAN": 0.02, "HISS": 0.0, "r²SCAN": 0.01}, "Marcus's_barrier_eV": {"HSE06": 0.0, "DD-r²SCAN": 0.02, "HISS": 0.01, "r²SCAN": 0.0}, "absorbed_light_that_frees_the_carrier_eV": {"HSE06": 1.71, "DD-r²SCAN": 2.03, "HISS": 1.98, "r²SCAN": 1.62}, "doubts_on_the_cross_section": "A value over 1.2e-13 cm² passes what s-wave scattering allows at 300 K, so it only shows that the capture is very fast.", "direct_multiphonon_cross_section_at_300_K_cm²": {"HSE06": 1.7e-12, "DD-r²SCAN": 8.5e-13, "HISS": 1.2e-12, "r²SCAN": 1.3e-12}, "its_range_among_the_hybrids_in_decades": 0.3, "in_HSE06": {"coupling_eV_per_u½Å": 0.064, "coupling_taken_at": "P_Si–H_i(+1)", "Sommerfeld_factor_at_300_K": 19.0, "coefficient_at_300_K_cm³_per_s": 3.3e-05, "cross_section_cm²": {"150 K": 3.4e-12, "450 K": 1.1e-12}, "its_activation_energy_near_300_K_eV": -0.03}}, "hole_capture": {"reaction": "P_Si–H_i(+1) + h⁺ → P_Si–H_i(+2)", "centre": "repulsive", "energy_released_eV": {"HSE06": 2.25, "DD-r²SCAN": 2.3, "HISS": 2.54, "r²SCAN": 1.74}, "barrier_on_the_curves_eV": {"HSE06": "over 2.5", "DD-r²SCAN": "over 2.5", "HISS": "over 2.5"}, "Marcus's_barrier_eV": {"HSE06": 0.6, "DD-r²SCAN": 0.48, "HISS": 0.65, "r²SCAN": 0.22}, "emitted_light_eV": {"HSE06": 1.44, "DD-r²SCAN": 1.47, "HISS": 1.7, "r²SCAN": 0.99}, "its_width_at_0_K_eV": {"HSE06": 0.33, "DD-r²SCAN": 0.34, "HISS": 0.36, "r²SCAN": 0.33}, "direct_multiphonon_cross_section_at_300_K_cm²": {"HSE06": "under 1e-24", "DD-r²SCAN": "under 1e-24", "HISS": "under 1e-24", "r²SCAN": 2.9e-24}, "in_HSE06": {"coupling_eV_per_u½Å": 0.011, "coupling_taken_at": "P_Si–H_i(+1)", "Sommerfeld_factor_at_300_K": 0.0028}}, "agreement_between_methods": {"the_level_lies": {"in the gap's upper half": "HSE06, DD-r²SCAN, HISS and r²SCAN"}, "the_lower_barrier_on_the_curves_is": {"the electron's": "HSE06, DD-r²SCAN, HISS and r²SCAN"}, "the_electron's_capture_is": {"inverted": "HSE06, DD-r²SCAN and HISS", "not inverted": "r²SCAN"}, "the_hole's_capture_is": {"inverted": "HSE06, DD-r²SCAN, HISS and r²SCAN"}, "range_of_λ_among_the_hybrids_as_percent_of_its_mean": 14}, "atoms_in_HSE06": {"orbital_that_takes_the_carrier": "By Löwdin's projections at x = 0.5 and one k-point, which can make like atoms differ, it has 34% on Si1 (mostly p), and 16% on the half of the atoms that is furthest from the defect.", "bonds_and_near_distances_that_change_most_Å_from_+2_to_+1": ["Si1–C1 2.086 → 2.847", "Si1–Si5 3.009 → 2.575", "Si1–Si6 2.957 → 2.577", "C1–Si4 1.961 → 1.862", "Si2–C1 1.950 → 1.855", "C1–Si3 1.917 → 1.851"], "columns": "atom | place at x = 0, in Å from the defect's middle | move to x = 1, in Å | moments at x = 0 and 1, in μB | Bader charges likewise", "nearest_atoms": ["H1 | -0.92 -0.80 0.77 | -0.37 -0.63 0.56 | 0.00 0.01 | 0.08 -0.14", "P1 | 0.92 0.80 -0.77 | 0.00 -0.01 0.00 | 0.00 0.00 | 2.53 2.53", "C1 | -0.59 -1.82 1.08 | 0.18 -0.16 -0.06 | 0.00 0.03 | -2.31 -2.11", "Si1 | -2.32 -0.94 1.84 | -0.42 0.29 0.13 | 0.00 0.30 | 2.83 2.39", "C2 | 2.40 -0.05 -1.37 | 0.00 0.00 0.00 | 0.00 0.00 | -2.60 -2.60", "C3 | 0.91 2.52 -1.37 | 0.00 0.00 0.00 | 0.00 0.00 | -2.60 -2.60", "C4 | -0.57 -0.06 -1.37 | 0.01 0.00 0.00 | 0.00 0.00 | -2.60 -2.61", "C5 | 0.91 0.80 1.06 | 0.00 -0.01 0.00 | 0.00 0.00 | -2.60 -2.61", "Si2 | -0.59 -1.91 -0.87 | 0.02 0.01 0.04 | 0.00 0.01 | 2.86 2.88", "C6 | -2.18 0.80 1.13 | 0.00 0.07 -0.03 | 0.00 0.04 | -2.84 -2.91", "Si3 | 0.99 -0.97 1.77 | -0.01 -0.02 -0.04 | 0.00 0.01 | 2.85 2.87", "Si4 | -0.66 -3.66 1.76 | 0.06 -0.03 -0.02 | 0.00 0.01 | 2.86 2.88", "Si5 | -3.73 1.71 1.76 | -0.01 0.00 0.00 | 0.00 0.08 | 2.85 2.83", "Si6 | -5.27 -0.96 1.76 | -0.01 0.01 0.00 | 0.00 0.07 | 2.85 2.83"]}, "curves_in_HSE06": {"columns": "x | Q in u½Å | the cell's energy in eV above its own minimum, of P_Si–H_i(+2) | of P_Si–H_i(+1). Brackets mark a point that the curve leaves out, as one charge's electrons are changing their state there or before it, and a dash one that wasn't obtained.", "points": ["-0.66 | -2.09 | 2.659 | –", "-0.51 | -1.63 | 1.440 | –", "-0.36 | -1.14 | 0.631 | (1.206)", "-0.21 | -0.68 | 0.205 | (0.815)", "0.00 | 0.00 | 0.000 | (0.605)", "0.12 | 0.40 | 0.052 | (0.629)", "0.25 | 0.80 | 0.175 | 0.667", "0.38 | 1.20 | 0.316 | 0.644", "0.50 | 1.59 | 0.429 | 0.555", "0.62 | 1.99 | 0.494 | 0.403", "0.75 | 2.39 | 0.530 | 0.220", "0.88 | 2.79 | 0.587 | 0.064", "1.00 | 3.19 | 0.725 | 0.000", "1.19 | 3.80 | 1.201 | 0.186", "1.51 | 4.82 | 2.806 | 1.384", "1.70 | 5.44 | 4.171 | 2.565"]}, "host_crystal": {"primitive_cell_Å": ["3.0779 0.0000 0.0000", "-1.5390 2.6655 0.0000", "0.0000 0.0000 10.0772"], "supercell_matrix": [[0, 4, 0], [2, -1, -1], [-5, -2, 0]], "nearest_image_Å": 12.3, "means_over_directions_in_r²SCAN": {"optical_permittivity": 6.64, "static_permittivity": 10.0, "mean_longitudinal_optical_phonon_meV": 121}, "masses_of_one_band_and_valley_in_HSE06": {"electron": {"density_of_states": 0.35, "harmonic_mean": 0.34}, "hole": {"density_of_states": 1.6, "harmonic_mean": 0.68}}}, "notes_on_the_results": {"notes_with_values_in_HSE06_unless_they_name_another_method": ["This P_Si–H_i(+1) lies 0.42 eV above the lowest that was found at that charge, which lies on the hexagonal site of Si. The level between the two charges' lowest states, which needs a change of site, is at 1.83 eV from the valence band's edge.", "In P_Si–H_i(+1) the parts have moved apart.", "In the search for starts this pair at +2 lay above its separated parts at every Fermi level, so there it isn't bound, and would last only while they can't move.", "In HSE06, DD-r²SCAN and HISS the bound on the hole's barrier holds only on this straight line. Two parabolas with the mean relaxation energy would cross at under half that height, so a bent path may be far lower.", "In HSE06, DD-r²SCAN, HISS and r²SCAN an atom moves by over 0.6 Å, so one straight vibration describes the change only roughly."]}, "run_times": ["HSE06 relaxation and search for lower electronic states in our DFT code, 4 runs (161 atoms): 23 to 37 s each on one H100.", "HSE06 in our DFT code: both charges' relaxations, the points of both curves, and the searches for lower electronic states (161 atoms): 304 s on one H100.", "HSE06 relaxation of the perfect supercell, and band edges in the primitive cell, in our DFT code (160 atoms): 14 s on one H200.", "HSE06 electron–phonon couplings with the band edges in our DFT code (161 atoms): 92 s on one H100.", "DD-r²SCAN in our DFT code: both charges' relaxations, the points of both curves, and the searches for lower electronic states (161 atoms): 303 s on one H100.", "DD-r²SCAN relaxation of the perfect supercell, and band edges in the primitive cell, in our DFT code (160 atoms): 15 s on one H200.", "HISS in our DFT code: both charges' relaxations, the points of both curves, and the searches for lower electronic states (161 atoms): 271 s on one H100.", "HISS relaxation of the perfect supercell, and band edges in the primitive cell, in our DFT code (160 atoms): 38 s on one H200.", "r²SCAN in our DFT code: both charges' relaxations, the points of both curves, and the searches for lower electronic states (161 atoms): 1,863 s on 32 vCPUs (AMD EPYC 9755).", "r²SCAN relaxation of the perfect supercell, and band edges in the primitive cell, in our DFT code (160 atoms): 17 s on 32 vCPUs (AMD EPYC)."]}